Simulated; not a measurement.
{"title": "On CaF₂(111), one Ca atom takes 2 Br in exchange for the surface's halide", "sort": "ligand exchange", "process": "A model of a step in thermal atomic layer etching. Materials and reagents are varied systematically, so this pair needn't be a known or workable etch.", "surface": "CaF₂(111). The reacting atom is one of the top Ca atoms, chosen for its low coordination. It starts with 7 F as neighbours, of which no F is terminal.", "notation": "Each energy is that of its equation's right side less the left, so it's negative where energy is released. What isn't in square brackets is a gas.", "series": [{"series": "On fluorides and fluorinated surfaces, a metal atom takes 2 Br in exchange for the surface's halide", "what_changes": "the surface", "here": "CaF₂(111)"}, {"series": "On the (111) face of a fluorite difluoride, a metal atom takes 2 Br in exchange for the surface's halide", "what_changes": "the compound", "here": "CaF₂"}, {"series": "On CaF₂(111), one Ca atom takes 2 of an anionic ligand in exchange for the surface's halide", "what_changes": "the ligand", "here": "Br"}, {"series": "On CaF₂(111), one Ca atom takes one Br after another", "what_changes": "their number", "here": 2}, {"series": "On fluorides and fluorinated surfaces, a metal atom takes as many Br as its valence", "what_changes": "the surface", "here": "CaF₂(111)"}], "method": {"slab": "The slab was cut from the crystal, at r²SCAN+rVV10's lattice, as a stoichiometric and nonpolar one whose ending the learned potential PET-MAD chose. Both its sides were relaxed in r²SCAN+rVV10 before its lowest atoms were held. For this record DFT relaxed all but the 24 held atoms of the slab's 108 (Ca₃₆F₇₂), in a periodic cell of 13.27 by 13.27 Å at 60° (1.52 nm²) that is 27.5 Å high.", "dft": "Plane-wave PAW DFT in our DFT code, with a cutoff of 570 eV (around which the plane waves fade out), the Γ point alone, Gaussian smearing of 0.02 eV and a dipole correction. Each gas is one molecule in a box, at the same cutoff. Structures were converged on r²SCAN+rVV10's own forces, to 0.03 eV/Å unless a doubt says otherwise, by our optimiser, in which a learned potential only chooses the next point. Each energy is then a single point with a search for lower electronic states, magnetic ones included. The values in HSE06-D3(BJ), rev-vdW-DF2, RPBE and ωB97M-V are such single points on r²SCAN+rVV10's structures, and not those methods' own minima or saddles. RPBE has no dispersion term, so can put a state that dispersion binds, as it does a large adsorbed molecule, far too high.", "search": "Each changed surface was searched with the potential PET-MAD-S 1.6, learned from r²SCAN without spin, with D3(BJ) added, in 144 to 480 relaxations from random starts, short hot dynamics, ligands placed anew and hops of anions. Only forms in which every ligand is whole and bonded to the reacting atom, and no other metal atom has moved by over 1.6 Å, were counted. Those counts include a deeper search, from new starts and with more moves of anions, for the surface with 2 Br on its Ca atom and 2 F fewer and the surface without its Ca atom and 2 F. The vacancy was also searched without the limit on moves, which gained 0.1 eV at most. Molecules' shapes and spins were searched with the learned potential OrbMol-v2. DFT relaxed the lowest one or few of each, and its own lowest is given. A lower form may exist.", "crystal": "The bulk crystal is CaF₂ in the space group Fm-3m, relaxed in r²SCAN+rVV10, with a 7×7×7 mesh of k-points."}, "known_errors": ["This sort missed our check against the temperatures at which chlorosilanes and TiCl₄ begin to etch fluoride powders, which tests only an order. Over 17 cases, the energy of an atom's whole removal from one flat face in r²SCAN+rVV10 put 28 of 38 like pairs (74%) in the measured order, where the mark was 75% and chance gives 50%. Those cases rest on seven slabs, and no other ligand or sort of surface was tested.", "A search with twice the effort and another seed led DFT to a form of one of the changed surfaces over 0.1 eV lower in 11 of 46 repeated cases (by up to 1.33 eV). Those repeats were made without any deeper search. On halides, slabs with 1.5 to 2.1 times the atoms changed 12 cases' energies by 0.076 eV on average (2.1% of their mean size), and by at most 0.22. VASP, on the same structures and where it found the same total moments, changed 26 cases' energies by 0.035 eV on average (1.3% of their mean size), and by at most 0.18. A finer k-mesh changed 24 cases' energies by 0.007 eV on average (0.2% of their mean size), and by at most 0.08.", "With two or more ligands on the atom, one search alone can miss a far lower form. ", "Molecules and crystals passed our check of the changes between like cases, against measured or tabulated enthalpies, which include the vibrations that these energies lack. r²SCAN+rVV10's mean errors, with their shares of the enthalpies' mean size, were 0.17 eV (5%) for 19 sublimations of halides, 0.10 eV (9%) for 13 gaseous dimers and adducts, 0.31 eV (33%) for 9 gas reactions that each exchange two to four F for Cl (half of it from InF₃ alone) and 0.33 eV (35%) for 4 reactions that form gaseous acetylacetonates. In the first two groups its values mostly lie above the enthalpies. On r²SCAN+rVV10's structures the four shares were 4, 8, 50 and 52% in HSE06-D3(BJ); 11, 10, 39 and 46% in rev-vdW-DF2; 43, 42, 41 and 53% in RPBE; 4, 5, 35 and 24% in ωB97M-V.", "Energies are electronic ones, extrapolated to no smearing, with no zero-point, thermal or entropy terms and no spin–orbit coupling. They hold for this slab and coverage, and the slab's size wasn't varied for this case.", "These are differences between minima. No barrier was calculated, nor any decomposition of the ligands, and each gas is the one written molecule, though some would condense or form larger ones."], "values": [{"quantity": "energy to take up the last ligand from its acid", "definition": "[the surface with 1 Br on its Ca atom and 1 F fewer] + HBr → [the surface with 2 Br on its Ca atom and 2 F fewer] + HF", "eV": {"r²SCAN+rVV10": -0.13, "HSE06-D3(BJ)": -0.33, "rev-vdW-DF2": -0.03, "RPBE": 0.13, "ωB97M-V": -0.15}, "agreement": "The 4 methods with dispersion agree on the sign, and span 0.30 eV, at least twice the size of r²SCAN+rVV10's value. RPBE, without dispersion, has the opposite sign to r²SCAN+rVV10."}, {"quantity": "energy for the atom to leave with its ligands", "definition": "[the surface with 2 Br on its Ca atom and 2 F fewer] → [the surface without its Ca atom and 2 F] + CaBr₂", "eV": {"r²SCAN+rVV10": 6.28, "HSE06-D3(BJ)": 6.4, "rev-vdW-DF2": 5.68, "RPBE": 4.11, "ωB97M-V": 6.34}, "agreement": "The 4 methods with dispersion agree on the sign, and span 0.72 eV, or 11% of r²SCAN+rVV10's value. RPBE, without dispersion, has the same sign as r²SCAN+rVV10."}, {"quantity": "energy for the atom to leave as its plain halide", "definition": "[the starting surface] → [the surface without its Ca atom and 2 F] + CaF₂", "eV": {"r²SCAN+rVV10": 6.55, "HSE06-D3(BJ)": 6.46, "rev-vdW-DF2": 5.92, "RPBE": 4.75, "ωB97M-V": 6.66}, "agreement": "The 4 methods with dispersion agree on the sign, and span 0.74 eV, or 11% of r²SCAN+rVV10's value. RPBE, without dispersion, has the same sign as r²SCAN+rVV10."}, {"quantity": "energy of the whole removal from this site", "definition": "[the starting surface] + 2 HBr → [the surface without its Ca atom and 2 F] + CaBr₂ + 2 HF", "eV": {"r²SCAN+rVV10": 5.89, "HSE06-D3(BJ)": 5.62, "rev-vdW-DF2": 5.5, "RPBE": 4.23, "ωB97M-V": 5.91}, "agreement": "The 4 methods with dispersion agree on the sign, and span 0.41 eV, or 7% of r²SCAN+rVV10's value. RPBE, without dispersion, has the same sign as r²SCAN+rVV10."}, {"quantity": "energy of the whole removal from the bulk crystal", "definition": "[one Ca atom's share of the bulk crystal] + 2 HBr → CaBr₂ + 2 HF", "eV": {"r²SCAN+rVV10": 3.96, "HSE06-D3(BJ)": 3.74, "rev-vdW-DF2": 3.71, "RPBE": 2.68, "ωB97M-V": 3.85}, "agreement": "The 4 methods with dispersion agree on the sign, and span 0.25 eV, or 6% of r²SCAN+rVV10's value. RPBE, without dispersion, has the same sign as r²SCAN+rVV10."}, {"quantity": "energy to take up the last ligand from another reagent", "definition": "[the surface with 1 Br on its Ca atom and 1 F fewer] + SiBr₄ → [the surface with 2 Br on its Ca atom and 2 F fewer] + SiFBr₃", "eV": {"r²SCAN+rVV10": -0.68, "HSE06-D3(BJ)": -0.73, "rev-vdW-DF2": -0.51, "RPBE": -0.33, "ωB97M-V": -0.69}, "agreement": "The 4 methods with dispersion agree on the sign, and span 0.22 eV, or 32% of r²SCAN+rVV10's value. RPBE, without dispersion, has the same sign as r²SCAN+rVV10."}, {"quantity": "energy of the whole removal from this site by that reagent", "definition": "[the starting surface] + 2 SiBr₄ → [the surface without its Ca atom and 2 F] + CaBr₂ + 2 SiFBr₃", "eV": {"r²SCAN+rVV10": 4.79, "HSE06-D3(BJ)": 4.82, "rev-vdW-DF2": 4.54, "RPBE": 3.32, "ωB97M-V": 4.84}, "agreement": "The 4 methods with dispersion agree on the sign, and span 0.30 eV, or 6% of r²SCAN+rVV10's value. RPBE, without dispersion, has the same sign as r²SCAN+rVV10."}], "notes": ["In the search for the surface with 2 Br on its Ca atom and 2 F fewer, the learned potential met a form 0.15 eV below its own lowest, in which a ligand was no longer bonded to the reacting atom, and which DFT didn't calculate. That form was passed over, so the state may be metastable."], "states": {"about": "All of these are r²SCAN+rVV10's, unless a key names another method. An atom's number is its place in the cell, and a bonded neighbour is any atom within about 1.3 times the sum of the covalent radii. A slab's gap and edges are those of the whole thin slab at its k-points, surface states and underside included, so they aren't the material's own. Where a molecule has no bound empty level, its LUMO is a state of its box. The dipole is the whole cell's, and is positive where its positive end is on top. Numbers differ from state to state. Positions are those of the reacting atom, its ligands and their bonded neighbours, or of the atoms around a vacancy, with the vacuum along +z.", "each": [{"state": "the starting surface", "formula": "Ca₃₆F₇₂", "bonded_neighbours_Å": {"Ca16": "F64 2.33, F96 2.35, F65 2.35, F86 2.35, F84 2.35, F67 2.35, F87 2.35"}, "bonds_that_tie_it_to_the_surface_Å": {"Ca16": [2.33, 2.35, 2.35, 2.35, 2.35, 2.35, 2.35]}, "bader_charges_e": {"Ca16": 1.7}, "gap_eV": {"r²SCAN+rVV10": 7.54, "HSE06-D3(BJ)": 8.63}, "band_edges_from_the_vacuum_eV": {"r²SCAN+rVV10": {"highest_filled": -8.5, "lowest_empty": -0.96}, "HSE06-D3(BJ)": {"highest_filled": -9.56, "lowest_empty": -0.93}}, "dipole_e_Å": 0.03, "positions_Å": "Ca16 9.95 9.58 13.05; F64 9.95 9.58 10.71; F65 7.74 9.58 12.25; F67 11.06 7.66 12.26; F84 11.06 11.49 12.26; F86 8.85 7.66 13.84; F87 12.16 9.58 13.84; F96 8.85 11.49 13.85"}, {"state": "the surface with 1 Br on its Ca atom and 1 F fewer", "formula": "Ca₃₆BrF₇₁", "bonded_neighbours_Å": {"Ca16": "F67 2.30, F86 2.31, F87 2.31, F64 2.34, F65 2.35, F84 2.35, Br108 2.97"}, "bonds_that_tie_it_to_the_surface_Å": {"Ca16": [2.3, 2.31, 2.31, 2.34, 2.35, 2.35]}, "ligands'_bonds_to_metal_atoms_Å": ["Br: Br108–Ca16 2.97, Br108–Ca33 2.97, Br108–Ca36 2.97"], "rise_from_its_starting_place_Å": 0.01, "bader_charges_e": {"Ca16": 1.68, "Br108": -0.8}, "gap_eV": {"r²SCAN+rVV10": 6.02, "HSE06-D3(BJ)": 6.58}, "dipole_e_Å": -0.28}, {"state": "the surface with 2 Br on its Ca atom and 2 F fewer", "formula": "Ca₃₆Br₂F₇₀", "bonded_neighbours_Å": {"Ca16": "F86 2.27, F64 2.30, F67 2.30, F65 2.35, F84 2.36, Br107 2.96, Br108 2.96"}, "bonds_that_tie_it_to_the_surface_Å": {"Ca16": [2.27, 2.3, 2.3, 2.35, 2.36]}, "ligands'_bonds_to_metal_atoms_Å": ["Br: Br107–Ca16 2.96, Br107–Ca33 2.96, Br107–Ca36 2.92", "Br: Br108–Ca16 2.96, Br108–Ca24 2.92, Br108–Ca34 2.96"], "rise_from_its_starting_place_Å": 0.04, "bader_charges_e": {"Ca16": 1.65, "Br107": -0.79, "Br108": -0.79, "sum over the ligands": -1.58}, "gap_eV": {"r²SCAN+rVV10": 5.68, "HSE06-D3(BJ)": 6.2}, "band_edges_from_the_vacuum_eV": {"r²SCAN+rVV10": {"highest_filled": -7.27, "lowest_empty": -1.59}, "HSE06-D3(BJ)": {"highest_filled": -7.78, "lowest_empty": -1.58}}, "dipole_e_Å": -0.56, "positions_Å": "Ca16 9.90 9.49 13.09; Ca24 13.34 7.53 13.05; Ca33 10.02 13.49 13.07; Ca34 13.31 11.59 13.07; Ca36 6.49 11.49 13.05; F64 7.74 9.65 12.30; F65 9.94 9.56 10.74; F67 11.12 7.70 12.30; F84 11.02 11.43 12.35; F86 8.82 7.61 13.79; Br107 8.75 11.53 14.89; Br108 12.24 9.52 14.90"}, {"state": "HBr", "formula": "HBr", "bonded_neighbours_Å": {"H1": "Br2 1.42"}, "bader_charges_e": {"H1": 0.13, "Br2": -0.13}}, {"state": "HF", "formula": "HF", "bonded_neighbours_Å": {"H1": "F2 0.92"}, "bader_charges_e": {"H1": 0.72, "F2": -0.72}}, {"state": "the surface without its Ca atom and 2 F", "formula": "Ca₃₅F₇₀", "other_starts_relaxed_by_dft_lie_higher_by_eV": [0.26, 0.45], "bonded_neighbours_Å": {"F64": "Ca30 2.25, Ca35 2.25, Ca14 2.38", "F63": "Ca14 2.24, Ca31 2.25, Ca15 2.25", "F66": "Ca21 2.21, Ca23 2.29, Ca15 2.33", "F83": "Ca32 2.21, Ca33 2.29, Ca31 2.33", "F93": "Ca33 2.21, Ca23 2.21", "Ca23": "F93 2.21, F66 2.29, F84 2.37, F37 2.38, F44 2.39, F48 2.43, F86 2.49", "Ca33": "F93 2.21, F83 2.29, F85 2.37, F72 2.38, F44 2.39, F70 2.43, F92 2.49", "Ca35": "F71 2.22, F64 2.25, F74 2.26, F87 2.30, F78 2.31, F90 2.33"}, "gap_eV": {"r²SCAN+rVV10": 6.36, "HSE06-D3(BJ)": 7.39}, "dipole_e_Å": 0.2, "positions_Å": "Ca23 -0.04 7.70 13.10; Ca33 -0.04 11.45 13.10; Ca35 6.43 11.42 12.96; F63 9.95 9.58 10.56; F64 7.56 9.57 12.35; F66 -2.18 7.48 12.32; F83 -2.18 11.68 12.31; F93 -0.58 9.58 14.14"}, {"state": "CaBr₂", "formula": "CaBr₂", "bonded_neighbours_Å": {"Ca1": "Br2 2.60, Br3 2.60"}, "bader_charges_e": {"Ca1": 1.61, "Br2": -0.8, "Br3": -0.8}, "homo_lumo_gap_eV": {"r²SCAN+rVV10": 4.57, "HSE06-D3(BJ)": 4.9}, "positions_Å": "Ca1 8.03 8.02 9.02; Br2 9.79 7.24 7.27; Br3 6.20 8.76 10.71"}, {"state": "CaF₂", "formula": "CaF₂", "bonded_neighbours_Å": {"Ca1": "F3 1.98, F2 1.98"}, "bader_charges_e": {"Ca1": 1.65, "F3": -0.82}}, {"state": "SiBr₄", "formula": "SiBr₄", "bonded_neighbours_Å": {"Si1": "Br4 2.19, Br3 2.19, Br5 2.19, Br2 2.19"}, "bader_charges_e": {"Si1": 2.72, "Br5": -0.68}}, {"state": "SiFBr₃", "formula": "SiBr₃F", "bonded_neighbours_Å": {"Si1": "F2 1.58, Br3 2.18, Br4 2.18, Br5 2.18"}, "bader_charges_e": {"Si1": 2.94, "F2": -0.86, "Br5": -0.69}}]}, "run_times": ["r²SCAN+rVV10 relaxation in our DFT code, with the learned potential PET-MAD choosing the steps, 9 runs (105 to 108 atoms): 29 to 72 s each on 16 vCPUs (AMD EPYC, Intel Xeon).", "r²SCAN+rVV10 single point in our DFT code, with a search for lower electronic states, 9 runs (105 to 108 atoms): 48 to 193 s each on 16 vCPUs (AMD EPYC, Intel Xeon).", "search for low forms with the learned potential PET-MAD and D3(BJ), 7 runs (105 to 108 atoms): 1,322 to 3,940 s each on 16 vCPUs (AMD EPYC).", "search for low forms with the learned potential PET-MAD and D3(BJ) (108 atoms): 2,636 s on 32 vCPUs (AMD EPYC).", "rev-vdW-DF2 single point in our DFT code, with a search for lower electronic states, 5 runs (105 to 108 atoms): 33 to 60 s each on 16 vCPUs (AMD EPYC).", "RPBE single point in our DFT code, with a search for lower electronic states, 5 runs (105 to 108 atoms): 28 to 76 s each on 16 vCPUs (AMD EPYC, Intel Xeon).", "HSE06-D3(BJ) single point in our DFT code, with a search for lower electronic states (108 atoms): 13 s on one H100.", "ωB97M-V single point in our DFT code, with a search for lower electronic states, 3 runs (105 to 108 atoms): 31 to 35 s each on one H200.", "HSE06-D3(BJ) single point in our DFT code, with a search for lower electronic states, 3 runs (105 to 108 atoms): 15 to 19 s each on one H200.", "ωB97M-V single point in our DFT code, with a search for lower electronic states (108 atoms): 37 s on one H100.", "HSE06-D3(BJ) single point in our DFT code, with a search for lower electronic states (108 atoms): 422 s on 16 vCPUs (AMD EPYC 9755).", "ωB97M-V single point in our DFT code, with a search for lower electronic states (108 atoms): 803 s on 16 vCPUs (AMD EPYC).", "search for a molecule's low forms with the learned potential OrbMol-v2, 6 runs (2 to 5 atoms): 8 to 16 s each on 8 vCPUs (AMD EPYC, Intel Xeon).", "r²SCAN+rVV10 relaxation of a molecule in our DFT code, with the learned potential OrbMol-v2 choosing the steps, 6 runs (2 to 5 atoms): 12 to 32 s each on 16 vCPUs (AMD EPYC).", "r²SCAN+rVV10 single point of a molecule in our DFT code, with a search for lower electronic states, 6 runs (2 to 5 atoms): 32 to 78 s each on 8 vCPUs (AMD EPYC, AMD EPYC 9755).", "rev-vdW-DF2 single point of a molecule in our DFT code, with a search for lower electronic states, 6 runs (2 to 5 atoms): 18 to 80 s each on 8 vCPUs (AMD EPYC, Intel Xeon).", "RPBE single point of a molecule in our DFT code, with a search for lower electronic states, 6 runs (2 to 5 atoms): 9 to 15 s each on 8 vCPUs (AMD EPYC, Intel Xeon).", "HSE06-D3(BJ) single point of a molecule in our DFT code, with a search for lower electronic states, 3 runs (2 to 3 atoms): 19 to 27 s each on 8 vCPUs (AMD EPYC).", "ωB97M-V single point of a molecule in our DFT code, with a search for lower electronic states, 3 runs (2 to 3 atoms): 57 to 66 s each on 8 vCPUs (AMD EPYC).", "HSE06-D3(BJ) single point of a molecule in our DFT code, with a search for lower electronic states (3 atoms): 12 s on one H100.", "ωB97M-V single point of a molecule in our DFT code, with a search for lower electronic states, 2 runs (3 to 5 atoms): 17 s each on one H100.", "HSE06-D3(BJ) single point of a molecule in our DFT code, with a search for lower electronic states, 2 runs (5 atoms): 11 s each on one H200.", "ωB97M-V single point of a molecule in our DFT code, with a search for lower electronic states (5 atoms): 17 s on one H200.", "r²SCAN+rVV10 single point of the bulk crystal in our DFT code, with a search for lower electronic states (3 atoms): 4 s on 16 vCPUs (AMD EPYC).", "rev-vdW-DF2 single point of the bulk crystal in our DFT code, with a search for lower electronic states (3 atoms): 3 s on 16 vCPUs (AMD EPYC).", "RPBE single point of the bulk crystal in our DFT code, with a search for lower electronic states (3 atoms): 4 s on 16 vCPUs (AMD EPYC).", "HSE06-D3(BJ) single point of the bulk crystal in our DFT code, with a search for lower electronic states (3 atoms): 34 s on 16 vCPUs (AMD EPYC).", "ωB97M-V single point of the bulk crystal in our DFT code, with a search for lower electronic states (3 atoms): 17 s on one H200."]}